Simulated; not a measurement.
{"formula": "Ca5Mg", "space_group": "Cmmm", "property": "orbital make-up of the electronic states", "method": {"name": "r²SCAN, with Löwdin's projections of the states", "program": "our DFT code", "known_error": "In our tests on 61 crystals, our DFT code and VASP agreed within 0.05 eV on a centre and 1 point on a share nine times in ten, but another choice of orbitals often changes a share by 10 to 60% of itself, and typically moves a centre by 0.1 eV, or by 0.3 for an early metal's d and 0.7 for a metal's p."}, "notes": ["Our DFT code projects the states on free atoms' orbitals, made orthogonal by Löwdin's method, and our own script averages over energy, so counts and shares are approximate.", "Densities of states are of both spins, and are converged to about 5%, except beside narrow peaks and in dips. Those at the Fermi level are averaged over about 0.1 eV, so beside a steep edge they take in its tail.", "The rest of the states lies in shells that aren't named, such as most elements' outer s, or in no orbital, as between the atoms. Most metals' empty p shells aren't projected on, so their neighbours' counts and shares take in part of that weight.", "The empty d shell of Ca is projected on for the shares, and not for the counts.", "The d shell of Ca is wide enough to take in part of the neighbours' states, so its weight at the Fermi level can be too high."], "values": {"states_at_the_fermi_level_per_eV_per_atom": 1.07, "mean_states_per_eV_per_atom_in_ranges_from_the_fermi_level": {"−1.5 to 0 eV": 0.73, "−0.3 to 0 eV": 1.09, "0 to 0.3 eV": 1.02, "0 to 1.5 eV": 1.35}, "shares_at_the_fermi_level_percent": {"Ca 3d": 68, "the rest": 32}, "states_at_the_fermi_level_per_eV_per_atom_of_its_element": {"Ca 3d": 0.87}}, "structure": {"cell": {"a": 5.343, "b": 15.989, "c": 5.455}, "sites": [["Ca", "2a", 0, 0, 0], ["Ca", "4i", 0, 0.3378, 0], ["Ca", "4j", 0, 0.1581, 0.5], ["Mg", "2c", 0.5, 0, 0.5]], "relaxed_in": "r²SCAN", "starting_structure": "a calculated one from the Alexandria database"}, "ground_state": {"method": "r²SCAN", "program": "our DFT code", "energy_above_hull_meV_per_atom": 35, "magnetic_order": "none"}, "notes_on_the_results": {"notes": ["This analysis names no shell of its elements.", "Within 1.5 eV of the Fermi level the density of states, per eV and atom and averaged over about 0.1 eV, is highest (1.99) at +1.15 eV. Within 1.5 eV of the Fermi level it is lowest (0.52) at −1.40 eV."]}, "run_times": {"this_property": ["Our DFT code, r²SCAN single point with density of states (6 atoms, 7×7×7 k-mesh, 2,028-point k-mesh for the density of states): 24 s on 16 vCPUs (Intel Xeon)."]}}